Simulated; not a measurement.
{"formula": "UPt5", "space_group": "F-43m", "property": "orbital make-up of the electronic states", "method": {"name": "r²SCAN, with Löwdin's projections of the states", "program": "our DFT code", "known_error": "In our tests on 61 crystals, our DFT code and VASP agreed within 0.05 eV on a centre and 1 point on a share nine times in ten, but another choice of orbitals often changes a share by 10 to 60% of itself, and typically moves a centre by 0.1 eV, or by 0.3 for an early metal's d and 0.7 for a metal's p."}, "notes": ["Our DFT code projects the states on free atoms' orbitals, made orthogonal by Löwdin's method, and our own script averages over energy, so counts and shares are approximate.", "A shell's centre is the mean energy of the middle 80% of its filled states, over all its element's atoms, and its marks are the means around their 10% and 90% points. Its count includes its share of the bonds, so a formally empty shell has one too.", "Energies are from the Fermi level, and states are counted down to −12 eV, or −17 for U 6d. A shell may have gaps between its marks, so its centre is a mean and needn't be a level. Weight in a distant band can pull a mark far out, and the centre too.", "In reality the 5f states of U are much changed by spin–orbit coupling and by correlation, which are left out, so their figures are only a rough guide.", "Densities of states are of both spins, and are converged to about 5%, except beside narrow peaks and in dips. Those at the Fermi level are averaged over about 0.1 eV, so beside a steep edge they take in its tail.", "The rest of the states lies in shells that aren't named, such as most elements' outer s, or in no orbital, as between the atoms. Most metals' empty p shells aren't projected on, so their neighbours' counts and shares take in part of that weight.", "The d shell of U is wide enough to take in part of the neighbours' states, so its weight in the filled states and at the Fermi level can be too high.", "These states are calculated without spin–orbit coupling, which would split Pt 5d.", "The remaining notes are on the crystal's structure and ground state.", "A partly filled 5f shell has several states in r²SCAN, and a calculation can end in one that is up to 0.1 eV per atom above the lowest, with another gap and another ranking of the magnetic orders. In our tests, r²SCAN's volumes for metals with moments on uranium ran from 4% too small to 7% too large.", "DFT can miss strong correlation in the 5f bands of uranium, so the real states at the Fermi level may be quite different.", "r²SCAN can give a metal moments that are too large, or that the real one lacks, and can choose the wrong order."], "caution": "The crystal's structure or ground state is in some doubt; see the notes after the results.", "values": {"filled_shells": {"U 6d": {"electrons_per_atom": 2.9, "centre_eV": -3.36, "lower_mark_eV": -6.3, "upper_mark_eV": -0.7}, "U 5f": {"electrons_per_atom": 2.8, "centre_eV": -0.94, "lower_mark_eV": -3.3, "upper_mark_eV": -0.1}, "Pt 5d": {"electrons_per_atom": 8.9, "centre_eV": -3.22, "lower_mark_eV": -5.8, "upper_mark_eV": -0.9}}, "states_at_the_fermi_level_per_eV_per_atom": 0.63, "mean_states_per_eV_per_atom_in_ranges_from_the_fermi_level": {"−1.5 to 0 eV": 1.48, "−0.3 to 0 eV": 0.85, "0 to 0.3 eV": 0.74, "0 to 1.5 eV": 1.0}, "shares_at_the_fermi_level_percent": {"U 5f": 45, "Pt 5d": 43, "U 6d": 5, "the rest": 7}, "states_at_the_fermi_level_per_eV_per_atom_of_its_element": {"U 6d": 0.19, "U 5f": 1.7, "Pt 5d": 0.33}}, "structure": {"cell": {"a": 7.476}, "sites": [["U", "4a", 0, 0, 0], ["Pt", "4c", 0.25, 0.25, 0.25], ["Pt", "16e", 0.6245, 0.6245, 0.6245]], "relaxed_in": "r²SCAN", "starting_structure": "a calculated one from the Materials Project"}, "ground_state": {"method": "r²SCAN", "program": "our DFT code", "energy_above_hull_meV_per_atom": 0, "magnetic_order": "antiferromagnetic", "kind_of_order_is_decided_in_this_method": false}, "notes_on_the_results": {"notes": ["Within 1.5 eV of the Fermi level the density of states, per eV and atom and averaged over about 0.1 eV, is highest (2.44) at the upper end of that range. Within 1.5 eV of the Fermi level it is lowest (0.63) at the Fermi level.", "The remaining notes are on the crystal's structure and ground state.", "The ground state's moments on uranium are the spins alone, without the orbital moments that spin–orbit coupling brings. The real moments on uranium, and their order, may be quite different, and in many such metals they vanish.", "The magnetic order is undecided, since the states that were compared may fill their orbitals differently."]}, "run_times": {"this_property": ["Our DFT code, r²SCAN single point with density of states (24 atoms, 6×6×6 k-mesh, 10×10×10 k-mesh for the density of states, spin-polarised): 5.5 min on 16 vCPUs (AMD EPYC)."]}}